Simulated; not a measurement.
{"step": "SiH4* + Br* → SiH3* + HBr*", "face": "tetragonal WSi₂(112)", "about": "Part of a network of reactions for the thermal atomic layer deposition of WSi2 on itself. The slab was cut from the crystal at rev-vdW-DF2's lattice (a = 3.226, c = 7.858 Å), and is 8.4 Å thick, with its lowest 57% of atoms held and Si outermost. In rev-vdW-DF2 it had the lowest surface energy of 19 endings of 9 low-index faces that aren't polar, each in its smallest cell, at chemical potentials midway between those of the film's equilibria with its two neighbouring solids. In rev-vdW-DF2's tests of this slab with Cl, CO and an adatom, a finer k-mesh than the energies' moved an energy of adsorption by up to 0.005 eV (0.3%), a wider cell (where the site was the same) by 0.04 eV (2.4%), and more held layers by 0.09 eV (5.5%), where the percentages are of those energies' mean size. Its outer atoms shift off their symmetric places, in patterns that lie within 0.02 eV a cell of one another. The film is taken to be this form of the crystal, though it may grow in another, or be amorphous.", "method": "Plane-wave PAW DFT in our DFT code. rev-vdW-DF2 made the structures and vibrations, from starts that learned potentials proposed, and r²SCAN+rVV10, optB88-vdW and RPBE are single points on those structures. optB88-vdW is close kin to rev-vdW-DF2, so their agreement shows little, and RPBE has no dispersion, so it binds large fragments too weakly. A star marks what is adsorbed. Each fragment is alone in its cell on a clean face, where a film that grows is crowded and rough. Energies are electronic, with no zero-point energy unless they say so. The slab is W24Si60, with its lowest 48 atoms held, in a cell of 1.24 nm² by 25 Å, with a dipole correction. Its k-mesh is 2×2 shifted for structures and 3×3 for energies, which are extrapolated from a Gaussian smearing of 0.2 eV. Each energy had a search for lower electronic states. rev-vdW-DF2's also tested for a magnet, and the other methods have spin only where it found one. Wavenumbers are with the slab held still, so by the reduced mass the stretch of a bond to one of its atoms is too low, by up to about half where that atom is much the lighter. Reactants and products are each at their lowest found, and apart, from runs that aren't among those timed here. For a metal complex that any cycle doses, a whole silane, H2, O2, O3 and N2O, that is only among the forms in which it lands from the gas. Atoms count as bonded within 1.22 times the sum of their covalent radii plus 0.1 Å, and hollows of different stacking aren't told apart.", "search": "The learned potential PET-MAD began 18 scans and 40 guesses with the bonds half made, and refined the lowest, which it also tried at 24 other places. Another learned potential climbed from 32 copies of the lowest tops. DFT tried 3 of the lowest paths, and a lower one may exist. Moves between sites and conformers are taken to be faster than the step. One calculator jumped between all these structures, which is the likely cause of any warning on its trajectory's energy.", "known_errors": ["Against 15 barriers of small molecules on Ru, Rh, Ir and NiAl, derived from measurements (three are those of functionals that match molecular beams, one of them RPBE), the mean absolute error was 0.41 eV (46% of the mean size) in rev-vdW-DF2, 0.50 (55%) in r²SCAN+rVV10, 0.35 (39%) in optB88-vdW and 0.16 (18%) in RPBE. On average rev-vdW-DF2 put the 7 from the gas 0.56 eV (77%) too low, the 5 splittings on the surface 0.29 eV (31%) too low and the 3 recombinations 0.28 eV (22%) too high. In rev-vdW-DF2, 29 differences between them of over 0.2 eV (0.87 on average) were 58% off, and 86% had the right sign. So rev-vdW-DF2 missed our pass mark (0.2 eV and 25%, with differences under 50% off and 85% right in sign). RPBE met it. Trends between faces are barely tested. No measured case had a halogen, a precursor or a large ligand, or was on Mo or a silicide.", "A random 162 steps were searched again on PET-MAD alone, about three times as hard and from another seed. In rev-vdW-DF2 its top was over 0.1 eV lower (about 14% of a typical barrier) in 24, and that much higher in 11. Only 10 of the lower ones were converged saddles that lead to the products, and those were at most 0.5 eV lower.", "As a test of the program alone, VASP made r²SCAN+rVV10 single points on the same structures for 1099 steps of smaller fragments without spin. Its barriers differed from our DFT code's by a mean 0.004 eV (0.6% of their mean size), and by at most 0.03."], "outcome": "The top is a saddle that was converged on DFT's forces, with a negative curvature along its mode. DFT relaxations from its two sides gave the structures before and after it. Those could stop at 0.05 eV/Å, so either may be a shelf and no true minimum.", "top_above_the_reactants_eV": {"rev-vdW-DF2": 1.33, "r²SCAN+rVV10": 1.38, "optB88-vdW": 1.43, "RPBE": 1.54, "range": "0.21 eV, 15% of their mean size (0.10 eV without RPBE)"}, "reaction_energy_eV": {"rev-vdW-DF2": 0.7, "r²SCAN+rVV10": 0.74, "optB88-vdW": 0.76, "RPBE": 0.7, "range": "0.06 eV, 8% of their mean size (0.06 eV without RPBE)", "signs": "agree"}, "rates": {"about": "By transition-state theory, at kT/h over the highest in free energy of the top and the two sides, with no tunnelling, diffusion or count of equivalent paths. Where two fragments meet, a constant is per site, and is to be multiplied by both coverages. The adsorbate's atoms vibrate harmonically on a rigid slab, with imaginary modes and those under 50 cm⁻¹ raised to that, which understates the entropy of what is loosely bound.", "°C": [200, 300, 400], "forward": {"rev-vdW-DF2_zero_point_change_to_the_top_eV": -0.09, "rev-vdW-DF2_prefactor_over_the_top_at_300_°C_per_s": "1.8e+11", "log10_rate_constant_per_s": {"rev-vdW-DF2": [-2.0, 0.3, 2.0], "r²SCAN+rVV10": [-2.5, -0.1, 1.6], "optB88-vdW": [-3.0, -0.5, 1.2], "RPBE": [-4.2, -1.5, 0.4], "range": [2.2, 1.8, 1.6], "range_without_RPBE": [1.0, 0.8, 0.8]}}, "backward": {"rev-vdW-DF2_zero_point_change_to_the_top_eV": -0.05, "rev-vdW-DF2_prefactor_over_the_top_at_300_°C_per_s": "7.2e+11", "log10_rate_constant_per_s": {"rev-vdW-DF2": [5.7, 6.8, 7.5], "r²SCAN+rVV10": [5.6, 6.7, 7.4], "optB88-vdW": [5.2, 6.4, 7.2], "RPBE": [3.4, 4.9, 5.9], "range": [2.3, 1.9, 1.6], "range_without_RPBE": [0.5, 0.4, 0.3]}}}, "in_rev-vdW-DF2": {"apart": {"SiH4*": "no bond to the slab", "Br*": "Br to 1 Si", "HBr*": "no bond to the slab", "SiH3*": "Si to 1 Si"}, "along_the_path": {"before": {"eV_against_the_top_on_the_structures_mesh": -0.63, "parting_Si1–H5_Å": 1.49, "forming_H5–Br6_Å": 3.78, "bonded": "Br to 1 Si"}, "top": {"eV_against_the_top_on_the_structures_mesh": 0.0, "parting_Si1–H5_Å": 1.8, "forming_H5–Br6_Å": 1.86, "bonded": "Si to 1 Si; Br to 1 Si"}, "after": {"eV_against_the_top_on_the_structures_mesh": -0.65, "parting_Si1–H5_Å": 3.85, "forming_H5–Br6_Å": 1.47, "bonded": "Si to 1 Si"}}, "at_the_top": {"bonds_to_the_slab_Å": {"Si1–Si(s)": [2.51], "Br6–Si(s)": [2.78]}, "own_bonds_Å": {"Si1–H2": 1.49, "Si1–H3": 1.5, "Si1–H4": 1.49, "Si1–H5": 1.8, "H5–Br6": 1.86}, "bader_charge_e": -0.34, "bader_charges_e": {"Si1": 2.13, "H2": -0.63, "H3": -0.63, "H4": -0.63, "H5": -0.16, "Br6": -0.42}, "work_function_eV": {"clean": 4.63, "with_it": 4.75}, "largest_move_of_a_slab_atom_Å": 0.13, "wavenumbers_cm-1": "622i 28 49 58 91 147 214 237 433 450 704 826 881 915 1042 2089 2152 2181", "structure_Å": "Si1 0.00 0.00 2.42; H2 -0.48 -1.13 3.28; H3 1.42 -0.26 2.01; H4 -0.08 1.32 3.12; H5 -1.66 0.20 1.74; Br6 -3.36 0.61 2.37; Si(s) -0.71 0.11 0.02; Si(s) -3.35 0.92 -0.39"}}, "notes": ["SiH4* is taken as it lands from the gas, with no full bond from its Si to the slab. A form with one may be much lower, and may be the one in which it lands on another face."], "run_times": ["a search for a fragment's poses with the learned potential PET-MAD (89 atoms): 140 s on 16 vCPUs (AMD EPYC).", "a search for a step's saddles with the learned potential PET-MAD (90 atoms): 2,583 s on 16 vCPUs (Intel Xeon).", "rev-vdW-DF2 search for a saddle and its ends in our DFT code, with the learned potential PET-MAD choosing the steps (90 atoms): 1,633 s on 16 vCPUs (Intel Xeon).", "rev-vdW-DF2 relaxation of a slab in our DFT code (84 atoms): 26 s on 16 vCPUs (AMD EPYC).", "rev-vdW-DF2 single point on a slab in our DFT code, with a search for lower electronic states, 3 runs (84 to 90 atoms): 16 to 294 s each on 16 vCPUs (AMD EPYC, Intel Xeon).", "r²SCAN+rVV10 single point on a slab in our DFT code, with a search for lower electronic states, 2 runs (84 to 90 atoms): 82 to 133 s each on 16 vCPUs (AMD EPYC).", "optB88-vdW single point on a slab in our DFT code, with a search for lower electronic states, 2 runs (84 to 90 atoms): 29 to 33 s each on 16 vCPUs (AMD EPYC).", "RPBE single point on a slab in our DFT code, with a search for lower electronic states, 2 runs (84 to 90 atoms): 19 to 31 s each on 16 vCPUs (AMD EPYC).", "searches for saddles and their ends with a learned potential, and not DFT (90 atoms): 26 s on one shared H100.", "rev-vdW-DF2 force constants of an adsorbate by finite differences in our DFT code (90 atoms): 1,427 s on 16 vCPUs (Intel Xeon)."]}